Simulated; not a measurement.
{"formula": "Rb2S5", "space_group": "P2_12_12_1", "property": "piezoelectric response", "method": {"name": "r²SCAN+rVV10, from the Berry phases and stresses of strained cells, the Born charges and the vibrations at Γ, at 0 K, with the response to a field in r²SCAN", "program": "dft", "known_error": "In our tests of r²SCAN on three crystals like wurtzite, d₃₃ was 2 to 20% from the measured one, and a soft crystal's coefficients, or those whose electrons' and atoms' parts largely cancel, can be much further off."}, "notes": ["The coefficients are the independent ones of one domain, in Voigt's notation, with x along a and y in the plane of a and b. e is for a held strain, and d for a free crystal. Both change sign in the inverted crystal.", "The remaining notes are on the crystal's structure and ground state.", "The gap in r²SCAN+rVV10 is typically 20 to 30% too narrow, by our tests."], "caution": "Some of these results are doubtful; see the notes after them.", "structure": {"cell": {"a": 6.551, "b": 6.833, "c": 17.374}, "sites": [["Rb", "4a", 0.0783, 0.2532, 0.1607], ["Rb", "4a", 0.1108, 0.4192, 0.5152], ["S", "4a", 0.05, 0.7567, 0.1574], ["S", "4a", 0.0585, 0.6121, 0.8042], ["S", "4a", 0.0711, 0.3705, 0.8771], ["S", "4a", 0.088, 0.9212, 0.5233], ["S", "4a", 0.25, 0.8285, 0.8486]], "relaxed_in": "r²SCAN+rVV10", "starting_structure": "a measured one from the Crystallography Open Database"}, "values": {"largest_longitudinal_e_C_per_m2": 0.01, "largest_longitudinal_d_pC_per_N": 0.8, "largest_shear_d_pC_per_N": null, "size_of_hydrostatic_d_pC_per_N": 0.0, "largest_longitudinal_g_mV_m_per_N": null, "largest_thickness_coupling_k2_percent": 0.0, "largest_shear_thickness_coupling_k2_percent": 0.4, "largest_clamped_film_e31f_C_per_m2": 0.08, "largest_harvesting_figure_GPa": 0.12, "e_C_per_m2": {"e14": 0.05, "e25": -0.08, "e36": 0.0}, "d_pC_per_N": null, "elastic_constants_GPa": {"C11": 27.9, "C12": 10.0, "C13": 9.8, "C22": 36.4, "C23": 9.2, "C33": 26.1, "C44": 6.7, "C55": 7.0, "C66": 8.5}}, "ground_state": {"method": "r²SCAN+rVV10", "program": "dft", "energy_above_hull_meV_per_atom": 0, "magnetic_order": "none"}, "notes_on_the_results": {"notes": ["Strain coefficients, for a free crystal, as calculated but too unsure to count: d₁₄ = 7.1, d₂₅ = −11.7 and d₃₆ = 0.5 pC/N.", "The longitudinal e is largest in size along (x, y, z) = (0.58, 0.58, 0.58), at −0.01 C/m². Of that, −0.02 comes from the electrons with the atoms held, and +0.01 from the atoms' shifts.", "A plate's most nearly longitudinal thickness vibration has a coupling k² of under 0.1%, however the plate is cut. A shear thickness vibration's k² is up to 0.4%, with the normal along (x, y, z) = (0.00, 0.69, 0.73). Its motion is along (x, y, z) = (1.00, 0.00, 0.00), with an e of 0.04 C/m² in size and a stiffness at zero field of 7.7 GPa. The static permittivity along that normal is 6.1.", "In a film that its substrate holds in the plane, the transverse coefficient e₃₁,f, which is the charge on its faces for a stretch in the plane, is up to 0.08 C/m² in size, with the film's normal along b. With that normal, e₃₁,f is −0.08 C/m² for a stretch along (x, y, z) = (0.71, 0.00, 0.71), against +0.08 for one across that. Of the −0.08, −0.08 comes from the electrons with the atoms held, and 0.00 from the atoms' shifts. The harvesting figure e₃₁,f²/ε is up to 0.12 GPa, with the normal along b, where the film's relative permittivity is 6.2.", "The strain coefficients d are too unsure to count one by one, since together they would change by more than a quarter with C₁₁, C₂₂, … C₆₆ each 1 GPa stiffer and the vibrations stiffer by their likely error. Most of that change comes from the vibrations, the lowest of which is at 23 cm⁻¹. So stiffened, a plate's largest voltage coefficient g would be 8.2 mV m/N and the largest shear coefficient would be 8.1 pC/N. The largest longitudinal d is less sensitive, and is 0.8 pC/N in size, with the field along (x, y, z) = (0.58, 0.58, 0.58). The crystal isn't polar, so an equal pressure on all sides gives no polarisation.", "No total e here reaches 0.1 C/m², and two programs' values can differ by 0.02 C/m², so e and the figures that follow from it are rough.", "Those oversensitive figures came out as follows: a plate's largest g 14.5 mV m/N and the largest shear coefficient 11.7 pC/N.", "The remaining notes are on the crystal's structure and ground state.", "Learned potentials relaxed some other structures of this formula and put them higher, and DFT didn't calculate them, so one may still be lower."]}, "run_times": {"this_property": ["r²SCAN+rVV10 finite-difference Γ-point phonons with their ground state (28 atoms, 18 k-points): 3.1 min on 16 vCPUs (AMD EPYC).", "r²SCAN DFPT permittivity and Born charges with their ground state (28 atoms, 18 k-points, further k-points of its own for the field's response): 46 s on 16 vCPUs (AMD EPYC).", "r²SCAN+rVV10 single point with Berry-phase polarisation, 5 runs (28 atoms, 32 k-points): 3.0 to 5.3 min each on 4 vCPUs, summing to 21 min.", "r²SCAN+rVV10 single point with Berry-phase polarisation, 2 runs (28 atoms, 32 k-points): 89 to 91 s each on 16 vCPUs (AMD EPYC).", "Together these used 3.2 vCPU-hours."]}}